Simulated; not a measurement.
{"material": "amorphous B₀.₉Ca₀.₁O₁.₄₅ on GaSb", "family": "amorphous insulators on silicon, germanium and other cubic channels", "design": {"channel": "GaSb", "host": "B", "guest": "Ca", "share": 0.1, "nitrogen": 0}, "what": "band alignment of amorphous B₀.₉Ca₀.₁O₁.₄₅ and GaSb(001), as the mean of 10 stacks", "method": "A stack is periodic, with two abrupt interfaces on GaSb(001), and has no native oxide, interlayer, hydrogen or fixed charge. Both of the channel's faces end in Ga. The insulator has just enough extra anions to take the electrons of the faces' cut bonds. The insulator was melted and quenched between the faces by the learned potential PET-MAD, with every mass set to 25 u, under restraints that keep the channel whole, its back bonds free of anions, the anions apart and the film unpolarised. Then r²SCAN relaxed it for up to about eight steps at one k-point, with the channel's inner planes held, and lined up the two sides by the potentials at their atoms. The insulator's edges are medians over 6 cells of the glass alone, which PET-MAD quenched and r²SCAN relaxed. They are from PBE0 with 1/ε∞ of exact exchange, in one snapshot of PET-MAD's zero-point and 300 K vibrations. The channel's edges are HSE06's at r²SCAN's lattice, with the valence edge raised as spin–orbit coupling raises r²SCAN's. The code is our DFT code, but for the channel's lattice and spin–orbit shift and the glass's ε∞, which are VASP's. The optical permittivity is from r²SCAN in VASP.", "check_against_measurements": {"summary": "This method failed its check, against internal photoemission from one group on 12 channels and photoemission from seven groups on silicon. Between channels, a change in the insulator's conduction edge over the channel's valence edge was 0.68 eV off (root mean square), where 0.5 was allowed and predicting no change gives 0.70. A change of insulator was 0.69 eV off for electrons, against 0.64, and 0.87 for holes, against 0.92. Without silica, both were about twice as far off as predicting no change. Against internal photoemission, the conduction edges of insulators other than silica lay 0.5 eV too low on silicon, on average, and 0.5 eV too high on germanium. Barriers for holes were 0.7 eV too high on average, and Al₂O₃'s and HfO₂'s on silicon 0.9 to 2.3 eV too high. Nine of the alloy channels weren't compared, SiGe among them. The channel's gap, which the barrier for electrons subtracts, is unchecked, as are the density, the permittivity and the bonds.", "properties": {}}, "caveats": ["The potential feels no long-range field, and it sets where the ions near the interface end up, and so the interface's dipole. Melting eight pairs again in r²SCAN moved their mean barriers by up to 0.7 eV, and the standard errors leave that out.", "A stack has a gap if r²SCAN gives it over 0.3 eV at its one k-point. The others are averaged in, and the mean is unsound if they are the majority.", "By our own rule, a cell is partly crystallised if its cations' strongest Bragg peak is over half a perfect crystal's. Glassy ones have 0.15 to 0.4 of it, and some lie between.", "The hybrid's gaps of these glasses can miss those of real films by about 2 eV either way. Silica's is 9.9 eV against a measured 8.9 (Afanas'ev and Stesmans, 2000)."], "percent_of_stacks_with_a_gap": 90.0, "channel_gap_ev": 0.516, "values": {"electron_barrier_ev": 3.424, "hole_barrier_ev": 5.532, "insulator_gap_ev": 9.472, "density_g_cm3": 1.731, "optical_permittivity": 2.032}, "standard_errors_of_sampling": {"electron_barrier_ev": 0.189, "hole_barrier_ev": 0.186, "insulator_gap_ev": 0.07, "density_g_cm3": 0.053, "optical_permittivity": 0.029}, "standard_deviation_between_stacks_ev": 0.573, "with_the_glass_edges_from": {"r2scan": {"electron_barrier_ev": 2.373, "hole_barrier_ev": 2.754}, "hse06": {"electron_barrier_ev": 2.512, "hole_barrier_ev": 3.583}, "dielectric_dependent_pbe0_at_rest": {"electron_barrier_ev": 3.56, "hole_barrier_ev": 5.564}}, "partly_crystallised_but_counted_with_the_rest": {"stacks": "0 of 10", "cells_of_the_glass": "0 of 6"}, "definitions": "The barrier for holes is the channel's valence edge less the insulator's, and that for electrons is the insulator's conduction edge less the channel's. By our own rule, the glass's valence edge passes over one filled level for every 20 anions, which in oxides usually puts it 0.2 to 0.7 eV under the highest, and with nitrogen can put it further. Its conduction edge passes over up to as many empty levels that are spread over fewer than ten atoms.", "run_times": ["r²SCAN and HSE06 on the channel's crystal in our DFT code (8 atoms): 64 s on 16 vCPUs (AMD EPYC).", "melt, quench and vibrations of the glass with PET-MAD, 6 runs (130 atoms): 1,151 to 3,018 s each on 4 vCPUs (AMD EPYC, Intel Xeon).", "r²SCAN relaxation of the glass in our DFT code, 6 runs (130 atoms): 598 to 2,719 s each on 16 vCPUs (AMD EPYC, Intel Xeon).", "levels of the glass in our DFT code, once with HSE06 and twice with dielectric-dependent PBE0, 6 runs (130 atoms): 242 to 724 s each on 16 vCPUs (AMD EPYC, Intel Xeon).", "melt and quench of the insulator on the channel with PET-MAD, 10 runs (296 atoms): 656 to 1,922 s each on 16 vCPUs (AMD EPYC, Intel Xeon).", "r²SCAN relaxation of the stack in our DFT code, 10 runs (296 atoms): 327 to 1,690 s each on 16 vCPUs (AMD EPYC, Intel Xeon)."]}